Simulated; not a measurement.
{"subject": "Diffusion of Cl along the coherent interface of W(001) with TiN(001)", "series": ["Solutes and the host's own atoms diffusing along the coherent interface of W(001) with TiN(001), in which the moving element changes", "Diffusion of Cl along interfaces of W (bcc), in which the liner or cap changes"], "method": "Plane-wave PAW r²SCAN, at a cutoff of 510 eV, with no spin–orbit coupling, zero-point energy, tunnelling or entropy. The periodic cell has 136 sites and one defect, 9.0 Å from its images. Its size is fixed, as are the atoms at its second interface, 15.0 Å away through the W and 8.7 Å on the other side. The perfect crystal's cell has 128 sites, and meshes that are about as dense. A learned potential proposed the defect's forms and the hops between them, some of several atoms at once, from 4.5 Å into the W, where heights are negative, to 1.0 Å beyond the interface. The guest wasn't tried on the sites of the TiN or inside that, where it may lie lower. An optimiser of ours then relaxed on r²SCAN's forces the forms that might be lowest, and the forms and saddles of the lowest routes, aiming at 0.03 eV/Å, on 5 k-points and with a Gaussian smearing of 0.25 eV. Those runs had no spin. Hops in which atoms pass from site to site in a ring round the cell were left out. Each relaxed hop was traced from end to end, in steps that move no atom by more than about 1 Å, so a short one may have no points but its ends and its top. No frequencies were calculated. Each energy is a single point on 32 k-points, with a search for lower electronic states, extrapolated from a smearing of 0.15 eV. There the program solves a few k-points and interpolates to the rest, and the search's trials take a coarser mesh. The other methods are such single points on r²SCAN's deciding structures, on 32 k-points, scaled to their own volume of W: PBEsol (480 eV, lengths × 0.9952) and RPBE (480 eV, lengths × 1.0091). Lengths, charges and moments are r²SCAN's. A route is a chain of hops that carries Cl on without end, at least partly along the named direction, and its migration barrier is its highest point over that defect's lowest form. A guest and its vacancy or extra atom travel together, within about half the cell's width, so routes on which they part are left out. Each activation energy counts from the lowest state in its own cell, so where the interface binds the mover it can have a higher one than the crystal and still carry more. An activation energy adds the cost of forming that defect from the lowest state of Cl in the same cell, with the host's atoms taken from or given to the perfect crystal.", "known_errors": "In random cases without a gap, a second search, twice as hard and on another potential, changed the easiest direction's value by 0.03 eV on average (2% of the mean value), and by over 0.1 eV in 4 of 32, and the other direction's by 0.02 eV on average (1% of the mean value), and by over 0.1 eV in 3 of 32. In tests, mostly of metals' grain boundaries, a new search in a cell of about twice the area changed the easiest direction's value by 0.15 eV on average (8% of the mean value), and by over 0.1 eV in 7 of 12, and the other direction's by 0.13 eV on average (6% of the mean value), and by over 0.1 eV in 3 of 11. One ordered boundary or interface at 0 K isn't a real one, which is more disordered and has many routes.", "lab_check": "This sort missed its lab check, of activation energies along wires' interfaces. Differences between liners or caps were off by 0.39 eV, or 128% of their measured size. Real liners and caps are often amorphous, and ours are crystals.", "clean_interface": {"method": "r²SCAN", "surface_cells_of_wire_and_partner": [1, 1], "angle_between_their_shortest_lattice_vectors_deg": 0.0, "wire_strain_percent": 0, "partner_principal_strains_percent": [5.9, 5.9], "wire_thickness_A": 15.0, "partner_thickness_A": 8.7, "wire_atoms_in_a_full_layer": 8, "wire_atoms_added_at_the_interface": 0, "wires_outer_layers": [{"atoms": 8, "spacing_from_the_partners_first_layer_A": 1.96}], "pairs_across_the_interface": {"W-N": {"shortest_A": 2.02, "within_2.8_A": {"pairs_per_nm2": 10.0, "mean_A": 2.02}}, "W-Ti": {"shortest_A": 2.93, "within_3.86_A": {"pairs_per_nm2": 49.8, "mean_A": 3.03}}}, "work_of_separation_J_m2": 5.52, "work_of_parting_one_layer_within_the_wire_J_m2": 8.36, "found_by": "learned potentials' searches over translations and the number of the wire's atoms, with the lowest forms relaxed in r²SCAN. The orientation and termination were chosen, and the interface was kept sharp."}, "in_the_perfect_crystal": [{"defect": "Cl on a site", "searched": {"PET-MAD": {"starts": 5, "forms": 1}, "r²SCAN": {"forms": 1}}, "forms": [{"form": "A", "Cl": {"neighbours_A": {"W": [2.47, 2.47, 2.47, 2.47, 2.69]}, "next_atom_beyond_those_A": 3.11, "Voronoi_volume_A3": 15.8, "from_the_nearest_W_site_A": 0.56, "Bader_charge_e": -0.8}, "over_the_lowest_form_eV": {"r²SCAN": 0.0}}], "lowest_form_over_the_lowest_state_of_Cl_here_eV": {"r²SCAN": 0.0, "PBEsol": 0.0, "RPBE": 0.0}}, {"defect": "Cl in place of W, with one W vacancy", "searched": {"PET-MAD": {"starts": 27, "forms": 11, "paths": 104}, "r²SCAN": {"forms": 2, "paths": 1}}, "forms": [{"form": "A", "Cl": {"neighbours_A": {"W": [2.64, 2.64, 2.64, 2.64, 2.64, 2.65]}, "next_atom_beyond_those_A": 3.46, "Voronoi_volume_A3": 19.5, "from_the_nearest_W_site_A": 1.37, "Bader_charge_e": -0.74}, "emptiest_W_site_before_it_was_emptied": {"neighbours_A": {"W": [2.74, 2.74, 2.74, 2.74, 2.74, 2.74, 2.74, 2.74, 3.17, 3.17, 3.17, 3.17, 3.17, 3.17]}, "next_atom_beyond_those_A": 4.48, "Voronoi_volume_A3": 15.9}, "nearest_atom_to_that_site_now_A": 1.37, "Cl_to_that_A": 1.37, "over_the_lowest_form_eV": {"r²SCAN": 0.0}}, {"form": "B", "Cl": {"neighbours_A": {"W": [2.43, 2.43, 2.48, 2.49, 2.62]}, "next_atom_beyond_those_A": 3.14, "Voronoi_volume_A3": 15.8, "from_the_nearest_W_site_A": 0.64, "Bader_charge_e": -0.8}, "emptiest_W_site_before_it_was_emptied": {"neighbours_A": {"W": [2.74, 2.74, 2.74, 2.74, 2.74, 2.74, 2.74, 2.74, 3.17, 3.17, 3.17, 3.17, 3.17, 3.17]}, "next_atom_beyond_those_A": 4.48, "Voronoi_volume_A3": 15.9}, "nearest_atom_to_that_site_now_A": 2.72, "Cl_to_that_A": 4.02, "over_the_lowest_form_eV": {"r²SCAN": 1.67}}], "lowest_form_over_the_lowest_state_of_Cl_here_eV": {"r²SCAN": 1.75, "PBEsol": 1.98, "RPBE": 1.65}, "main_hops": [{"hop": 1, "between_forms": ["A", "B"], "atoms_that_move_A": [["W", 2.74], ["Cl", 1.1]], "Cl_at_the_top": {"neighbours_A": {"W": [2.45, 2.48, 2.49, 2.52]}, "next_atom_beyond_those_A": 2.85, "Voronoi_volume_A3": 16.8, "Bader_charge_e": -0.78}, "top_over_its_two_ends_eV": {"r²SCAN": [2.94, 1.27]}, "top_over_the_lowest_form_eV": {"r²SCAN": 2.94}}], "lowest_route_in_any_direction": {"hops_in_a_repeat": 4, "repeat_A": 3.17, "highest_hop": 1, "migration_barrier_eV": {"r²SCAN": 2.94, "PBEsol": 2.6, "RPBE": 2.6}}}, {"defect": "Cl as an interstitial, or on a site beside an interstitial W atom", "searched": {"PET-MAD": {"starts": 34, "forms": 1, "paths": 37}, "r²SCAN": {"forms": 1, "paths": 1}}, "forms": [{"form": "A", "Cl": {"neighbours_A": {"W": [2.15, 2.15, 2.15, 2.16]}, "next_atom_beyond_those_A": 2.84, "Voronoi_volume_A3": 12.2, "from_the_nearest_W_site_A": 1.74, "Bader_charge_e": -1.09}, "over_the_lowest_form_eV": {"r²SCAN": 0.0}}], "lowest_form_over_the_lowest_state_of_Cl_here_eV": {"r²SCAN": 3.87, "PBEsol": 3.94, "RPBE": 3.78}, "main_hops": [{"hop": 1, "between_forms": ["A", "A"], "atoms_that_move_A": [["Cl", 1.12]], "Cl_at_the_top": {"neighbours_A": {"W": [2.13, 2.13, 2.15, 2.39, 2.41]}, "next_atom_beyond_those_A": 2.93, "Voronoi_volume_A3": 12.4, "Bader_charge_e": -1.08}, "top_over_its_two_ends_eV": {"r²SCAN": [0.11, 0.11]}, "top_over_the_lowest_form_eV": {"r²SCAN": 0.11}}], "lowest_route_in_any_direction": {"hops_in_a_repeat": 4, "repeat_A": 3.17, "highest_hop": 1, "migration_barrier_eV": {"r²SCAN": 0.11, "PBEsol": 0.08, "RPBE": 0.09}}}], "at_the_interface": [{"defect": "Cl on a site", "searched": {"PET-MAD": {"starts": 15, "forms": 4}, "r²SCAN": {"forms": 2}}, "forms": [{"form": "A", "Cl": {"height_A": -1.62, "neighbours_A": {"W": [2.43, 2.43, 2.44, 2.44, 2.53], "N": [2.66]}, "next_atom_beyond_those_A": 3.31, "Voronoi_volume_A3": 15.3, "from_the_nearest_W_site_A": 0.64, "Bader_charge_e": -0.82}, "over_the_lowest_form_eV": {"r²SCAN": 0.0}}], "lowest_form_over_the_lowest_state_of_Cl_here_eV": {"r²SCAN": 0.0, "PBEsol": 0.0, "RPBE": 0.0}}, {"defect": "Cl in place of W, with one W vacancy", "not_calculated": "The learned potential put this defect's forms, and any routes that it found, over 1 eV above another's."}, {"defect": "Cl as an interstitial, or on a site beside an interstitial W atom", "searched": {"PET-MAD": {"starts": 119, "forms": 26, "paths": 241}, "r²SCAN": {"forms": 4, "paths": 9, "further_tops_looked_at": 19}}, "forms": [{"form": "A", "Cl": {"height_A": -0.6, "neighbours_A": {"Ti": [2.15], "W": [2.24, 2.27, 2.28, 2.5, 2.52], "N": [2.7, 2.72]}, "next_atom_beyond_those_A": 3.06, "Voronoi_volume_A3": 11.8, "from_the_nearest_W_site_A": 1.91, "Bader_charge_e": -1.04}, "over_the_lowest_form_eV": {"r²SCAN": 0.0}}, {"form": "B", "Cl": {"height_A": -0.59, "neighbours_A": {"Ti": [2.14], "W": [2.24, 2.28, 2.28, 2.5, 2.5], "N": [2.71, 2.71]}, "next_atom_beyond_those_A": 3.06, "Voronoi_volume_A3": 11.8, "from_the_nearest_W_site_A": 1.91, "Bader_charge_e": -1.04}, "over_the_lowest_form_eV": {"r²SCAN": 0.03}}, {"form": "C", "Cl": {"height_A": 0.05, "neighbours_A": {"W": [2.2, 2.2], "Ti": [2.23, 2.23], "N": [2.33, 2.33]}, "next_atom_beyond_those_A": 3.03, "Voronoi_volume_A3": 12.1, "from_the_nearest_W_site_A": 1.89, "Bader_charge_e": -0.84}, "over_the_lowest_form_eV": {"r²SCAN": 0.42}}], "lowest_form_over_the_lowest_state_of_Cl_here_eV": {"r²SCAN": 1.36, "PBEsol": 1.22, "RPBE": 1.37}, "main_hops": [{"hop": 1, "between_forms": ["C", "B"], "atoms_that_move_A": [["Cl", 1.99], ["Ti", 1.0]], "Cl_at_the_top": {"height_A": -0.26, "neighbours_A": {"W": [2.17, 2.18, 2.6], "Ti": [2.21, 2.38], "N": [2.42, 2.43]}, "next_atom_beyond_those_A": 3.02, "Voronoi_volume_A3": 12.0, "Bader_charge_e": -0.92}, "top_over_its_two_ends_eV": {"r²SCAN": [0.15, 0.53]}, "top_over_the_lowest_form_eV": {"r²SCAN": 0.57}}], "lowest_route_along_[010]": {"hops_in_a_repeat": 6, "repeat_A": {"[010]": 3.17, "[-100]": 3.17}, "highest_hop": 1, "migration_barrier_eV": {"r²SCAN": 0.57, "PBEsol": 0.57, "RPBE": 0.45}}, "lowest_route_along_[-100]": {"hops_in_a_repeat": 6, "repeat_A": {"[010]": 3.17, "[-100]": 3.17}, "highest_hop": 1, "migration_barrier_eV": {"r²SCAN": 0.57, "PBEsol": 0.57, "RPBE": 0.45}}}], "result": {"in the perfect crystal": {"carried_in_r²SCAN_by": "Cl as an interstitial, or on a site beside an interstitial W atom", "activation_energy_eV": {"r²SCAN": 3.98, "PBEsol": 4.02, "RPBE": 3.87}}, "along [010]": {"carried_in_r²SCAN_by": "Cl as an interstitial, or on a site beside an interstitial W atom", "activation_energy_eV": {"r²SCAN": 1.93, "PBEsol": 1.79, "RPBE": 1.82}}, "along [-100]": {"carried_in_r²SCAN_by": "Cl as an interstitial, or on a site beside an interstitial W atom", "activation_energy_eV": {"r²SCAN": 1.93, "PBEsol": 1.79, "RPBE": 1.82}}, "segregation_energy_eV_negative_if_bound": {"r²SCAN": -0.3, "PBEsol": -0.04, "RPBE": -0.19}, "easiest_top_over_the_lowest_state_in_the_perfect_crystal_eV": {"r²SCAN": 1.63, "PBEsol": 1.75, "RPBE": 1.63}, "easiest_direction_less_the_perfect_crystal_eV": {"r²SCAN": -2.05, "PBEsol": -2.23, "RPBE": -2.05}, "agreement": "The methods agree on the sign. In r²SCAN, PBEsol and RPBE the activation energy is lower along the interface. They span 0.18 eV, or 8% of the largest.", "with_the_segregation_energy_counted": {"about": "That difference plus the segregation energy is the change in the activation energy of the flux of Cl, while it's dilute and in equilibrium with the perfect crystal. A strongly bound one soon fills its sites, and then gains less.", "easiest_direction_less_the_perfect_crystal_eV": {"r²SCAN": -2.34, "PBEsol": -2.27, "RPBE": -2.24}, "agreement": "The methods agree on the sign. In r²SCAN, PBEsol and RPBE that flux has a lower activation energy along the interface. They span 0.10 eV, or 4% of the largest."}, "log10_rates": {"about": "The common logarithm of (kT/h) exp(−E/kT), per second, with that activation energy as E. The prefactor is assumed, and entropies and correlation are left out, so it may be off by a few powers of ten.", "at_100_C": {"easiest direction": {"r²SCAN": -13.2, "PBEsol": -11.3, "RPBE": -11.7, "spread": 1.9}, "perfect crystal": {"r²SCAN": -40.9, "PBEsol": -41.4, "RPBE": -39.4, "spread": 2.0}}, "at_400_C": {"easiest direction": {"r²SCAN": -1.3, "PBEsol": -0.3, "RPBE": -0.5, "spread": 1.0}, "perfect crystal": {"r²SCAN": -16.7, "PBEsol": -17.0, "RPBE": -15.8, "spread": 1.2}}}}, "structures": {"of": "Cl as an interstitial, or on a site beside an interstitial W atom, at the interface, relaxed in r²SCAN", "cell_A": [[6.3378, 6.3378, 0.0], [-6.3378, 6.3378, 0.0], [0.0, 0.0, 23.6875]], "interface_at_z_A": 11.84, "symbols": "Ti N Ti N Ti N Ti N Ti N Ti N Ti N Ti N W W W W W W W W Ti N Ti N Ti N Ti N Ti N Ti N Ti N Ti N Ti N Ti N Ti N Ti N Ti N Ti N Ti N Ti N Ti N Ti N Ti N Ti N Ti N Ti N Ti N Ti N W W W W W W W W W W W W W W W W W W W W W W W W W W W W W W W W W W W W W W W W W W W W W W W W W W W W W W W W W W W W W W W W Cl", "lowest_form_A": [[1.67, 4.66, 19.01], [0.1, 3.07, 18.94], [1.5, 1.67, 19.01], [3.07, 3.27, 18.94], [-1.5, 7.83, 19.01], [-3.07, 6.24, 18.94], [-1.67, 4.84, 19.01], [-0.1, 6.44, 18.94], [4.84, 7.83, 19.01], [3.27, 6.24, 18.94], [4.66, 4.84, 19.01], [6.24, 6.44, 18.94], [1.67, 11.0, 19.01], [0.1, 9.41, 18.94], [1.5, 8.01, 19.01], [3.07, 9.6, 18.94], [-4.54, 7.7, 21.98], [1.37, 4.97, 21.98], [-1.37, 4.54, 21.98], [-1.8, 8.14, 21.98], [-1.37, 10.87, 21.98], [4.54, 8.14, 21.98], [1.8, 7.7, 21.98], [1.37, 11.31, 21.98], [0.56, 3.16, 13.2], [1.67, 4.8, 12.92], [3.27, 3.18, 12.79], [1.67, 1.53, 12.91], [-3.18, 6.37, 12.76], [-1.57, 7.92, 12.87], [-0.03, 6.4, 12.78], [-1.68, 4.86, 12.88], [1.71, 4.9, 14.96], [0.03, 3.14, 15.0], [1.68, 1.42, 14.95], [3.24, 3.18, 14.9], [-1.54, 7.96, 14.87], [-3.15, 6.32, 14.88], [-1.69, 4.83, 14.84], [0.01, 6.36, 14.87], [-0.08, 3.24, 16.97], [1.56, 4.81, 17.0], [-3.09, 9.45, 16.97], [-4.7, 7.87, 17.0], [-3.18, 6.35, 16.99], [-1.6, 7.94, 16.98], [0.01, 6.31, 16.96], [-1.57, 4.74, 16.97], [3.16, 6.3, 12.76], [4.67, 7.82, 12.88], [6.3, 6.29, 12.77], [4.77, 4.76, 12.88], [-0.02, 9.5, 12.72], [1.57, 11.08, 12.87], [3.09, 9.51, 12.77], [1.57, 7.93, 12.87], [4.66, 7.84, 14.84], [3.2, 6.35, 14.88], [4.8, 4.74, 14.87], [6.35, 6.33, 14.87], [1.57, 11.06, 14.85], [0.01, 9.5, 14.86], [1.58, 7.96, 14.85], [3.16, 9.51, 14.86], [3.12, 6.41, 16.99], [4.72, 7.95, 16.98], [0.04, 12.62, 16.97], [-1.54, 11.06, 16.98], [-0.03, 9.54, 16.98], [1.56, 11.11, 16.97], [3.22, 9.48, 16.96], [1.61, 7.91, 16.97], [3.12, 3.2, 23.5], [0.03, 3.13, 23.5], [-0.04, 6.37, 23.5], [-3.14, 6.3, 23.5], [-4.76, 7.91, 1.39], [1.56, 4.76, 1.39], [-1.59, 4.75, 1.39], [-1.61, 7.93, 1.39], [3.15, 3.17, 2.96], [-0.02, 3.17, 2.95], [-0.02, 6.34, 2.96], [-3.19, 6.34, 2.96], [-1.61, 4.75, 4.53], [-1.61, 7.93, 4.54], [-4.78, 7.92, 4.53], [1.56, 4.76, 4.53], [-0.04, 6.34, 6.12], [-3.2, 6.34, 6.11], [3.14, 3.17, 6.12], [-0.04, 3.17, 6.07], [-1.64, 4.77, 7.67], [-1.62, 7.93, 7.69], [1.56, 1.57, 7.66], [1.56, 4.76, 7.66], [-0.05, 6.35, 9.3], [-3.24, 6.38, 9.29], [3.12, 3.17, 9.31], [-0.04, 3.17, 9.03], [-1.75, 4.9, 10.83], [-1.62, 7.92, 10.83], [1.57, 1.57, 10.84], [1.57, 4.77, 10.85], [6.29, 6.37, 23.5], [3.2, 6.3, 23.5], [3.12, 9.54, 23.5], [0.03, 9.47, 23.5], [-1.59, 11.08, 1.39], [4.73, 7.93, 1.39], [1.58, 7.91, 1.39], [1.56, 11.1, 1.39], [6.31, 6.34, 2.96], [3.15, 6.34, 2.96], [3.15, 9.51, 2.96], [-0.02, 9.51, 2.97], [1.56, 7.92, 4.54], [1.55, 11.09, 4.54], [-1.61, 11.09, 4.54], [4.72, 7.92, 4.53], [3.13, 9.51, 6.12], [-0.03, 9.51, 6.12], [6.3, 6.33, 6.12], [3.14, 6.34, 6.11], [1.54, 7.92, 7.69], [1.54, 11.09, 7.69], [4.72, 4.75, 7.69], [4.7, 7.9, 7.67], [3.11, 9.51, 9.29], [-0.04, 9.51, 9.32], [6.29, 6.33, 9.3], [3.1, 6.31, 9.29], [1.56, 7.91, 10.83], [1.56, 11.1, 10.83], [4.72, 4.76, 10.83], [4.6, 7.78, 10.83], [-0.32, 3.18, 11.25]], "top_of_the_easiest_route_A": [[1.67, 4.66, 19.01], [0.1, 3.07, 18.94], [1.5, 1.67, 19.01], [3.07, 3.27, 18.94], [-1.5, 7.83, 19.01], [-3.07, 6.24, 18.94], [-1.67, 4.84, 19.01], [-0.1, 6.44, 18.94], [4.84, 7.83, 19.01], [3.27, 6.24, 18.94], [4.66, 4.84, 19.01], [6.24, 6.44, 18.94], [1.67, 11.0, 19.01], [0.1, 9.41, 18.94], [1.5, 8.01, 19.01], [3.07, 9.6, 18.94], [-4.54, 7.7, 21.98], [1.37, 4.97, 21.98], [-1.37, 4.54, 21.98], [-1.8, 8.14, 21.98], [-1.37, 10.87, 21.98], [4.54, 8.14, 21.98], [1.8, 7.7, 21.98], [1.37, 11.31, 21.98], [0.14, 3.17, 12.79], [1.57, 4.74, 12.88], [3.15, 3.17, 12.75], [1.58, 1.59, 12.87], [-3.18, 6.41, 12.78], [-1.61, 7.98, 12.88], [0.04, 6.44, 12.8], [-1.52, 5.16, 12.91], [1.61, 4.74, 14.86], [-0.0, 3.15, 14.83], [1.61, 1.59, 14.86], [3.15, 3.17, 14.88], [-1.61, 7.97, 14.86], [-3.18, 6.36, 14.89], [-1.55, 4.92, 14.84], [-0.01, 6.37, 14.9], [-0.06, 3.2, 16.95], [1.55, 4.77, 16.98], [-3.14, 9.46, 16.98], [-4.73, 7.9, 16.98], [-3.22, 6.38, 16.98], [-1.63, 7.96, 16.98], [0.04, 6.27, 16.98], [-1.56, 4.73, 16.97], [3.16, 6.25, 12.79], [4.8, 7.51, 12.91], [6.39, 6.24, 12.8], [4.73, 4.69, 12.88], [-0.03, 9.5, 12.77], [1.55, 11.1, 12.89], [2.75, 9.5, 13.03], [1.55, 7.92, 12.9], [4.81, 7.75, 14.84], [3.16, 6.3, 14.88], [4.72, 4.69, 14.86], [6.34, 6.32, 14.89], [1.51, 11.17, 14.92], [-0.04, 9.5, 14.9], [1.49, 7.85, 14.93], [3.09, 9.53, 14.92], [3.14, 6.38, 16.97], [4.73, 7.93, 16.96], [0.02, 12.65, 16.98], [-1.57, 11.06, 16.98], [-0.06, 9.56, 16.98], [1.54, 11.13, 16.99], [3.23, 9.46, 16.95], [1.61, 7.88, 16.99], [3.14, 3.2, 23.5], [0.04, 3.13, 23.5], [-0.03, 6.37, 23.5], [-3.13, 6.3, 23.5], [-4.73, 7.91, 1.4], [1.59, 4.76, 1.4], [-1.56, 4.75, 1.4], [-1.58, 7.93, 1.4], [3.19, 3.17, 2.97], [0.02, 3.17, 2.97], [0.02, 6.34, 2.97], [-3.15, 6.34, 2.97], [-1.56, 4.75, 4.55], [-1.56, 7.92, 4.54], [-4.73, 7.92, 4.54], [1.61, 4.76, 4.54], [0.03, 6.34, 6.12], [-3.14, 6.34, 6.13], [3.19, 3.17, 6.12], [0.03, 3.17, 6.13], [-1.54, 4.77, 7.71], [-1.55, 7.94, 7.69], [1.61, 1.59, 7.68], [1.61, 4.74, 7.69], [0.09, 6.41, 9.27], [-3.16, 6.38, 9.28], [3.18, 3.17, 9.31], [0.04, 3.17, 9.28], [-1.49, 5.16, 10.82], [-1.57, 7.98, 10.84], [1.58, 1.58, 10.83], [1.58, 4.75, 10.83], [6.31, 6.37, 23.5], [3.21, 6.3, 23.5], [3.14, 9.54, 23.5], [0.04, 9.47, 23.5], [-1.56, 11.08, 1.4], [4.76, 7.93, 1.4], [1.6, 7.91, 1.4], [1.59, 11.1, 1.4], [6.36, 6.34, 2.97], [3.19, 6.34, 2.97], [3.19, 9.51, 2.97], [0.02, 9.51, 2.97], [1.61, 7.92, 4.54], [1.61, 11.09, 4.54], [-1.56, 11.09, 4.54], [4.78, 7.92, 4.55], [3.21, 9.51, 6.13], [0.04, 9.51, 6.12], [6.37, 6.33, 6.12], [3.2, 6.33, 6.13], [1.64, 7.94, 7.68], [1.64, 11.08, 7.68], [4.78, 4.73, 7.69], [4.8, 7.9, 7.71], [3.23, 9.5, 9.27], [0.06, 9.51, 9.32], [6.42, 6.26, 9.27], [3.18, 6.29, 9.28], [1.63, 7.92, 10.82], [1.64, 11.09, 10.82], [4.77, 4.69, 10.84], [4.85, 7.52, 10.82], [-1.92, 3.17, 11.58]]}, "run_times": ["search for forms and paths on the learned potential PET-MAD, 24 runs (127 to 137 atoms): 1 to 933 s each on 8 vCPUs (AMD EPYC, AMD EPYC 9755, Intel Xeon).", "search for forms and paths on the learned potential PET-MAD, 2 runs (135 to 137 atoms): 1,462 to 5,628 s each on 16 vCPUs (AMD EPYC 9755).", "force constants on the learned potential PET-MAD, from which DFT's optimiser starts, 11 runs (136 to 137 atoms): 39 to 94 s each on 8 vCPUs (AMD EPYC 9755).", "r²SCAN relaxations of forms, paths and saddles in the DFT code, 15 runs (136 to 137 atoms): 20 to 188 s each on one H100.", "r²SCAN single point, with a search for lower electronic states, in the DFT code, 11 runs (127 to 137 atoms): 34 to 82 s each on one H100.", "PBEsol stresses of the perfect crystal, for its lattice, in the DFT code (1 atoms): 4 s on 16 vCPUs (AMD EPYC).", "PBEsol single point, with a search for lower electronic states, in the DFT code, 9 runs (127 to 137 atoms): 16 to 32 s each on one H100.", "RPBE stresses of the perfect crystal, for its lattice, in the DFT code (1 atoms): 5 s on 16 vCPUs (AMD EPYC).", "RPBE single point, with a search for lower electronic states, in the DFT code, 9 runs (127 to 137 atoms): 15 to 31 s each on one H100.", "r²SCAN single point, with a search for lower electronic states, in the DFT code, 2 runs (128 to 136 atoms): 710 to 835 s each on 16 vCPUs (AMD EPYC, Intel Xeon).", "PBEsol single point, with a search for lower electronic states, in the DFT code, 2 runs (128 to 136 atoms): 151 to 633 s each on 16 vCPUs (Intel Xeon).", "RPBE single point, with a search for lower electronic states, in the DFT code, 2 runs (128 to 136 atoms): 161 to 770 s each on 16 vCPUs (AMD EPYC 9755, Intel Xeon).", "r²SCAN relaxations of forms, paths and saddles in the DFT code, 6 runs (127 to 129 atoms): 270 to 1,501 s each on 8 vCPUs (AMD EPYC, AMD EPYC 9755)."]}